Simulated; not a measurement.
{"formula": "Ba6PN", "space_group": "C2/m", "property": "orbital make-up of the electronic states", "method": {"name": "r²SCAN+rVV10, with Löwdin's projections of the states", "program": "our DFT code", "known_error": "In our tests on 61 crystals, our DFT code and VASP agreed within 0.05 eV on a centre and 1 point on a share nine times in ten, but another choice of orbitals often changes a share by 10 to 60% of itself, and typically moves a centre by 0.1 eV, or by 0.3 for an early metal's d and 0.7 for a metal's p."}, "notes": ["Our DFT code projects the states on free atoms' orbitals, made orthogonal by Löwdin's method, and our own script averages over energy, so counts and shares are approximate.", "The remaining notes are on the crystal's structure and ground state.", "r²SCAN+rVV10 can give a metal moments that are too large, or that the real one lacks, and can choose the wrong order."], "caution": "The crystal's structure or ground state is in some doubt; see the notes after the results.", "structure": {"cell": {"a": 7.697, "b": 13.759, "c": 7.215, "beta": 108.4}, "sites": [["Ba", "4i", 0.2451, 0, 0.7068], ["Ba", "8j", 0.1979, 0.3576, 0.7483], ["P", "2a", 0, 0, 0], ["N", "2d", 0, 0.5, 0.5]], "relaxed_in": "r²SCAN+rVV10", "starting_structure": "a calculated one from the Alexandria database"}, "values": {"filled_shells": null, "shares_at_the_fermi_level_percent": null}, "ground_state": {"method": "r²SCAN+rVV10", "program": "our DFT code", "energy_above_hull_meV_per_atom": 65, "magnetic_order": "ferromagnetic", "kind_of_order_is_decided_in_this_method": false}, "notes_on_the_results": {"notes": ["A run for this analysis departs from the ground state's: the energy differs by over 25 meV per atom and a moment differs by 0.41 μB. So one of the two isn't converged, or they are in different states. For that reason its figures, which follow, don't count as the crystal's values. Filled states per atom, of the shells that this analysis covers, with their centre, and in brackets their mean energies around the 10% and the 90% mark: Ba 5p, 6.0 electrons at −14.30 eV (−14.78 to −13.89); P 3p, 4.8 electrons at −1.99 eV (−2.53 to −1.17); N 2p, 4.8 electrons at −2.04 eV (−2.51 to −1.51). Energies are from the Fermi level, and states are counted down to −12 eV, or −17 for Ba 5p. A shell may have gaps between its marks, and a little weight in a distant band can pull either one far out.", "A run for this analysis departs from the ground state's: the energy differs by over 25 meV per atom and a moment differs by 0.41 μB. So one of the two isn't converged, or they are in different states. For that reason its figures, which follow, don't count as the crystal's values. States at the Fermi level, per eV and per atom of each element: Ba 5d 0.393, P 3p 0.080 and N 2p 0.063. So the states there are 74% Ba 5d, 3% P 3p, 2% N 2p and 21% in other orbitals. The d shell of Ba is wide enough to take in part of its neighbours' states, so its share can be too high. All the states, of both spins, per eV and atom: 0.398 at the Fermi level. Below it they average 0.809 over 0.3 eV and 0.534 over 1.5 eV, and above it 0.909 and 1.140. Averaged over about 0.1 eV, the curve that gives those means has 0.942 at its own Fermi level, so the figures at the Fermi level depend much on how the states are smeared and sampled. Within 1.5 eV of the Fermi level, and averaged over about 0.1 eV, that density is highest (1.32) at +0.40 eV. It is lowest (0.29) at −1.20 eV.", "The remaining notes are on the crystal's structure and ground state.", "The magnetic order is undecided, since a rougher run with opposed spins, which are slight within the atomic spheres, ended near or below parallel spins and wasn't followed up."]}, "run_times": {"this_property": ["Our DFT code, r²SCAN+rVV10 single point with density of states, 8 runs (8 atoms, 10×10×10 k-mesh for the density of states, spin-polarised): from 2.8 min (180 k-points) to 7.7 min (648 k-points) on 16 vCPUs, summing to 46 min.", "Of these, the runs added for the analysis of the shells (methods run: r²SCAN+rVV10) used 6.6 vCPU-hours.", "Of these, the runs added for the analysis of the Fermi level (methods run: r²SCAN+rVV10) used 5.8 vCPU-hours.", "A calculation may also rest on runs that weren't added for it."]}}